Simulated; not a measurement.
{"formula": "Sr3NiP2", "space_group": "Pnma", "property": "band gap", "method": {"name": "HSE06, without phonons or spin–orbit coupling, but for the values that name the coupling", "program": "dft", "known_error": "In our tests on eight compounds of Cr, Fe, Co or Ni without moments, HSE06's gap was always wider than the measured one, by 0.5 to 2.3 eV, about as much as it lay above plain r²SCAN's."}, "notes": ["HSE06's band edges were sought on its k-mesh, at points where the ground state's bands lie at or near their edges, and where its own levels pointed to a narrower gap. So a place that symmetry doesn't fix is usually taken from those bands, and is only rough.", "The change that spin–orbit coupling makes to the gap is from HSE06 made self-consistent with it.", "Coordinates of k are in the reciprocal axes of the conventional cell."], "structure": {"cell": {"a": 11.722, "b": 4.246, "c": 11.942}, "sites": [["Sr", "4c", 0.061, 0.25, 0.1228], ["Sr", "4c", 0.2071, 0.25, 0.8039], ["Sr", "4c", 0.3809, 0.25, 0.0538], ["Ni", "4c", 0.1258, 0.25, 0.3613], ["P", "4c", 0.2983, 0.25, 0.4817], ["P", "4c", 0.4634, 0.25, 0.8166]], "relaxed_in": "r²SCAN+rVV10", "starting_structure": "a calculated one from the Alexandria database"}, "values": {"band_gap_eV": 0.56, "gap_type": "direct", "valence_top_at": "near k = (0.18, 0, 0)", "conduction_bottom_at": "near k = (0.18, 0, 0)", "least_direct_gap_eV": 0.56, "band_gap_with_spin_orbit_eV": 0.56, "valence_top_with_spin_orbit_at": "near k = (0.24, 0, 0)", "conduction_bottom_with_spin_orbit_at": "near k = (0.24, 0, 0)", "least_direct_gap_with_spin_orbit_eV": 0.56}, "ground_state": {"method": "r²SCAN+rVV10", "program": "dft", "energy_above_hull_meV_per_atom": 81, "band_gap_eV": 0.08, "magnetic_order": "none"}, "run_times": {"this_property": ["HSE06 single point with band energies, 3 runs (24 atoms, 32 k-points): from 61 s (bands at 3 k-points) to 72 s (bands at 6 k-points) on 32 vCPUs (Intel Xeon), summing to 3.4 min.", "HSE06 single point with band energies, 3 runs (24 atoms, 6 k-points): from 21 s (bands at 9 k-points) to 50 s (bands at 6 k-points) on 16 vCPUs, summing to 1.8 min.", "r²SCAN+SOC single point with band energies (24 atoms, 48 k-points, with a search for the band edges over many further k-points): 99 s on 16 vCPUs (Intel Xeon).", "HSE06+SOC single point with band energies, 3 runs (24 atoms, 6 k-points): from 2.5 min (bands at 3 k-points) to 5.0 min (bands at 7 k-points) on 32 vCPUs (Intel Xeon), summing to 11 min.", "r²SCAN single point (24 atoms, 20 k-points): 22 s on 4 vCPUs (Intel Xeon).", "r²SCAN single point, 2 runs (24 atoms): 23 s (84 k-points) and 25 s (144 k-points) on 16 vCPUs (Intel Xeon).", "r²SCAN single point with band energies, 2 runs (24 atoms, 84 k-points): 18 s (bands at 18 k-points) and 73 s (bands at 95 k-points) on 16 vCPUs (Intel Xeon).", "Together these used 9.4 vCPU-hours."]}}